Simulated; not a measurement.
{"formula": "MnPd5P", "space_group": "P4/mmm", "property": "orbital make-up of the electronic states", "method": {"name": "r²SCAN, with Löwdin's projections of the states", "program": "our DFT code", "known_error": "In our tests on 61 crystals, our DFT code and VASP agreed within 0.05 eV on a centre and 1 point on a share nine times in ten, but another choice of orbitals often changes a share by 10 to 60% of itself, and typically moves a centre by 0.1 eV, or by 0.3 for an early metal's d and 0.7 for a metal's p."}, "notes": ["Our DFT code projects the states on free atoms' orbitals, made orthogonal by Löwdin's method, and our own script averages over energy, so counts and shares are approximate.", "A shell's centre is the mean energy of the middle 80% of its filled states, over all its element's atoms, and its marks are the means around their 10% and 90% points. Its count includes its share of the bonds, so a formally empty shell has one too.", "Energies are from the Fermi level, and states are counted down to −12 eV, or −17 for P 3p. A shell may have gaps between its marks, so its centre is a mean and needn't be a level. Weight in a distant band can pull a mark far out, and the centre too.", "Densities of states are of both spins, and are converged to about 5%, except beside narrow peaks and in dips. Those at the Fermi level are averaged over about 0.1 eV, so beside a steep edge they take in its tail.", "The rest of the states lies in shells that aren't named, such as most elements' outer s, or in no orbital, as between the atoms. Most metals' empty p shells aren't projected on, so their neighbours' counts and shares take in part of that weight.", "The remaining notes are on the crystal's structure and ground state.", "r²SCAN can give a metal moments that are too large, or that the real one lacks, and can choose the wrong order."], "values": {"filled_shells": {"Mn 3d": {"electrons_per_atom": 5.4, "centre_eV": -2.97, "lower_mark_eV": -4.6, "upper_mark_eV": -1.2}, "Pd 4d": {"electrons_per_atom": 9.3, "centre_eV": -3.07, "lower_mark_eV": -5.2, "upper_mark_eV": -1.2}, "P 3p": {"electrons_per_atom": 3.4, "centre_eV": -5.39, "lower_mark_eV": -6.8, "upper_mark_eV": -1.2}}, "states_at_the_fermi_level_per_eV_per_atom": 0.25, "mean_states_per_eV_per_atom_in_ranges_from_the_fermi_level": {"−1.5 to 0 eV": 0.85, "−0.3 to 0 eV": 0.28, "0 to 0.3 eV": 0.26, "0 to 1.5 eV": 0.28}, "shares_at_the_fermi_level_percent": {"Pd 4d": 42, "P 3p": 17, "Mn 3d": 8, "the rest": 33}, "states_at_the_fermi_level_per_eV_per_atom_of_its_element": {"Mn 3d": 0.13, "Pd 4d": 0.15, "P 3p": 0.3}}, "structure": {"cell": {"a": 3.904, "c": 6.85}, "sites": [["Mn", "1a", 0, 0, 0], ["Pd", "1c", 0.5, 0.5, 0], ["Pd", "4i", 0, 0.5, 0.2937], ["P", "1d", 0.5, 0.5, 0.5]], "relaxed_in": "r²SCAN", "starting_structure": "a calculated one, made by putting other elements into a structure from the Materials Project or the Crystallography Open Database and relaxing it with the learned potential PET-OMat"}, "ground_state": {"method": "r²SCAN", "program": "our DFT code", "energy_above_hull_meV_per_atom": 0, "magnetic_order": "ferromagnetic"}, "notes_on_the_results": {"notes": ["Within 1.5 eV of the Fermi level the density of states, per eV and atom and averaged over about 0.1 eV, is highest (1.70) at the lower end of that range. Within 1.5 eV of the Fermi level it is lowest (0.23) at +0.40 eV."]}, "run_times": {"this_property": ["Our DFT code, r²SCAN single point with density of states (7 atoms, 405 k-points, 2,890-point k-mesh for the density of states, spin-polarised): 26 s on 16 vCPUs (AMD EPYC)."]}}